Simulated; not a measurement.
{"formula": "PrOBr", "space_group": "P4/nmm", "property": "Seebeck coefficient against doping and temperature", "of": {"carriers": "electrons"}, "method": {"name": "Boltzmann equation at a constant relaxation time, on HSE06's bands without spin–orbit coupling, as our own script fitted them to its levels and r²SCAN's", "program": "Our DFT code and BoltzTraP2 26.3.1", "known_error": "In our only tests with gaps over 1 eV in r²SCAN, on three oxides and TiCoSb, whose gaps reach 2.2 eV, it fell short of all 14 measured coefficients, typically by a third. Those tests were with spin–orbit coupling."}, "notes": ["BoltzTraP2 interpolated the bands from 311 k-points that symmetry leaves distinct, and misses further points near the edges by about 2 meV.", "Each mass is that of one parabolic band with as many electrons and the same conductivity or Seebeck coefficient.", "The values without an axis are for grains of all orientations side by side.", "While one sign of carrier conducts, the coefficient depends on how the relaxation time changes with energy, and not on its length. The second set of values has scattering in proportion to the density of states, which in doped crystals missed measurements by more, nearly always falling short, and sometimes had the wrong sign.", "Doping only moves the Fermi level in the static crystal's bands, which is crude at 10²¹ per cm³. Phonon drag and polarons are left out, and whether the crystal can be so doped or so heated isn't calculated.", "The remaining notes are on the crystal's structure and ground state.", "Pr is calculated as trivalent, with its 4f electrons held in the core, so their moment and levels are left out. Its PAW file is pslibrary's, regenerated with an added f projector that was set by agreement with VASP.", "Pr's filled 4f level can really lie above the anions' bands, and narrow the gap greatly.", "The gap in r²SCAN is usually too narrow, unless a real 4f level lies inside it."], "caution": "Some of these results are doubtful; see the notes after them.", "values": {"net_doping_per_cm3": [1e+18, 1e+19, 1e+20, 1e+21], "seebeck_coefficient_microvolt_per_K": {"300 K": [-527, -333, -173, -103], "600 K": [-700, -503, -316, -167], "900 K": [-782, -584, -389, -209]}, "seebeck_coefficient_with_scattering_by_density_of_states_microvolt_per_K": {"300 K": [-447, -254, -81, -22], "600 K": [-561, -364, -176, -57], "900 K": [-645, -447, -254, -102]}, "seebeck_coefficient_by_axis_microvolt_per_K": {"a": {"300 K": [-522, -327, -165, -87], "600 K": [-680, -483, -296, -150], "900 K": [-764, -566, -371, -195]}, "c": {"300 K": [-540, -347, -194, -128], "600 K": [-739, -542, -354, -191], "900 K": [-810, -612, -416, -227]}}, "conductivity_over_relaxation_time_1e18_per_ohm_m_s": {"300 K": [0.04, 0.4, 3.8, 32], "600 K": [0.034, 0.34, 3.3, 30], "900 K": [0.029, 0.29, 2.9, 27]}, "conductivity_over_relaxation_time_by_axis_1e18_per_ohm_m_s": {"a": {"300 K": [0.044, 0.43, 4.1, 30], "600 K": [0.034, 0.34, 3.2, 26], "900 K": [0.027, 0.26, 2.6, 23]}, "c": {"300 K": [0.032, 0.32, 3.2, 36], "600 K": [0.034, 0.35, 3.5, 37], "900 K": [0.035, 0.35, 3.5, 36]}}, "fermi_level_above_the_conduction_band_bottom_eV": {"300 K": [-0.09, -0.02, 0.06, 0.18], "600 K": [-0.25, -0.13, -0.01, 0.15], "900 K": [-0.46, -0.28, -0.1, 0.1]}, "conductivity_mass_in_electron_masses": {"300 K": [0.71, 0.71, 0.74, 0.89], "600 K": [0.83, 0.83, 0.85, 0.95], "900 K": [0.96, 0.96, 0.97, 1.0]}, "seebeck_mass_in_electron_masses": {"300 K": [1.3, 1.3, 1.6, 3.7], "600 K": [2.5, 2.5, 2.7, 3.6], "900 K": [3.1, 3.1, 3.2, 3.5]}, "highest_power_factor_over_relaxation_time_1e10_W_per_m_K2_s": {"300 K": 33, "600 K": 83, "900 K": 120}, "doping_at_that_power_factor_per_cm3": {"300 K": 1e+21, "600 K": 1e+21, "900 K": 1e+21}, "seebeck_coefficient_at_that_power_factor_microvolt_per_K": {"300 K": -103, "600 K": -167, "900 K": -209}, "gap_of_these_bands_eV": 5.7}, "structure": {"origin_choice": 2, "cell": {"a": 4.088, "c": 7.762}, "sites": [["Pr", "2c", 0.25, 0.25, 0.1546], ["O", "2a", 0.75, 0.25, 0], ["Br", "2c", 0.25, 0.25, 0.6455]], "relaxed_in": "r²SCAN", "starting_structure": "a measured one from the Crystallography Open Database"}, "ground_state": {"method": "r²SCAN", "program": "our DFT code", "energy_above_hull_meV_per_atom": 0, "magnetic_order_without_4f_moments": "none"}, "notes_on_the_results": {"notes": ["The bands are r²SCAN's, corrected by a fit to HSE06's own levels at 80 k-points. Near the edges the fit misses a point that is left out of it by about 9 meV, on average.", "The bands have a gap of 5.70 eV, against a gap of 4.99 eV in r²SCAN. The 4f electrons of Pr are held in the core. That leaves out their moments, which would scatter the carriers, and their levels, which may lie in the gap and trap them.", "Within 0.3 eV of their bottom, the conduction bands have minima at Γ (one valley, shared by 2 bands), at a point near k = (0.35, 0.34, 0.04) (4 valleys, 0.13 eV higher) and at a point near k = (0.5, 0.29, 0) (4 valleys, 0.19 eV higher). Here k is in the reciprocal axes of the conventional cell. Valleys with a barrier of under 15 meV between them count as one.", "These bands leave out spin–orbit coupling, which our DFT code can't give with the PAW files that we made to hold 4f in the core. It would change the coefficient wherever it splits or moves a band's edge, and may well split the electrons', which several bands share. In VASP's r²SCAN, the bands have a gap of 4.83 eV with it, and a gap of 4.98 eV without.", "The highest power factor is sought among the dopings of 10¹⁷ to 10²¹ per cm³ that give the coefficient the carriers' own sign, and leave the Fermi level within 0.5 eV of the gap. At 300, 600 and 900 K it is still rising at one of those limits.", "The remaining notes are on the crystal's structure and ground state.", "Its volume ends 5% larger than in the measured structure from which it began, which is beyond the usual error."]}, "run_times": {"this_property": ["Our DFT code, r²SCAN single point with band energies, 6 runs (6 atoms, 64 k-points): from 6 s (bands at 12 k-points) to 15 s (bands at 177 k-points) on 4 vCPUs (AMD EPYC), summing to 57 s.", "Gaussian-process model of a hybrid's correction to the bands, 4 runs: 2 to 3 s each on 4 vCPUs (Intel Xeon), summing to 9 s.", "Our DFT code, HSE06 single point with band energies, 3 runs (6 atoms, 75 k-points, light settings): from 1.8 min (bands at 20 k-points) to 2.5 min (bands at 28 k-points) on 16 vCPUs (AMD EPYC), summing to 6.1 min.", "BoltzTraP2, band interpolation and Boltzmann transport (6 atoms, 10 bands, 311 irreducible k-points): 6 s on 4 vCPUs (Intel Xeon).", "BoltzTraP2, band interpolation and search for valleys (6 atoms, 10 bands, 311 irreducible k-points): 3 s on 4 vCPUs (Intel Xeon).", "Together these used 1.7 vCPU-hours."]}}